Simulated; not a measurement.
{"formula": "La6Sn2C", "space_group": "Fm-3m", "property": "relaxed structure and formation energy", "method": {"name": "r²SCAN", "program": "dft", "known_error": "On alloys and other crystals with few anions or none in our tests, it missed measured formation enthalpies by 0.05 eV per atom and volumes by 1.5% on average. Its competing phases and elements may have used one too. Put on one zero, their energies agreed within 0.13 meV per atom in nine of ten, but about one magnetic run in fifty ended in another state."}, "notes": ["A learned potential took the relaxation's first steps, and DFT finished it. No distortion of lower symmetry was looked for, except any that an order of spins or orbitals brings, so the crystal may be unstable against one.", "The hull is built from a list of measured and predicted phases of these elements, in the same method. Most of those were relaxed by a learned potential and then loosely by DFT, which in a few left the potential's cell as it was.", "The states at the Fermi level are averaged over about 0.1 eV.", "Our list of phases has no other structure of this formula, so none was compared.", "r²SCAN puts grey tin, the reference for Sn, about 0.1 eV per atom too far below white tin, the metal (against the real difference in Mehl et al., arXiv:2010.07168). So a metal's formation energy can be about 0.1 eV too high for each Sn atom, as our fit to measured intermetallics also finds, with a wide scatter. That changes its energy above the hull only where elemental Sn is a competing phase."], "caution": "Some of these results are doubtful; see the notes after them.", "values": {"formation_energy_eV_per_atom": -0.582, "energy_above_hull_meV_per_atom": 12, "cohesive_energy_eV_per_atom": 4.77, "band_gap_eV": 0.0, "states_at_fermi_level_per_eV_per_atom": 0.71, "unenhanced_sommerfeld_coefficient_mJ_per_K2_per_mol_of_atoms": 1.67, "density_g_per_cm3": 6.65, "volume_Å3_per_atom": 30.04, "magnetic_order": "antiferromagnetic", "kind_of_order_is_decided_in_this_method": true, "net_moment_μB_per_formula_unit": 0.0, "formation_energy_with_spin_orbit_eV_per_atom": -0.582, "band_gap_with_spin_orbit_eV": 0.0, "states_at_fermi_level_with_spin_orbit_per_eV_per_atom": 0.71, "dimensions_of_bonding": 3, "is_polar": false, "nearest_neighbours_Å": {"La–C": 2.52, "La–Sn": 3.63}, "neighbours": {"La": "1 C at 2.52 Å, 8 La (4 at 3.57 and 4 at 3.69 Å) and 4 Sn at 3.63 Å", "Sn": "12 La at 3.63 Å [cuboctahedron]", "C": "6 La at 2.52 Å [CLa₆ octahedron]"}, "lowest_mixture_of_other_formulas": [{"formula": "La9Sn3C2", "space_group": "P-3m1", "share_of_atoms": 0.778, "formation_energy_eV_per_atom": -0.604, "structure_is_from": "Alexandria"}, {"formula": "La3Sn", "space_group": "Pm-3m", "share_of_atoms": 0.222, "formation_energy_eV_per_atom": -0.556, "structure_is_from": "the Materials Project"}], "energy_above_that_mixture_meV_per_atom": 12}, "structure": {"cell": {"a": 10.265}, "sites": [["La", "24e", 0.2459, 0, 0], ["Sn", "8c", 0.25, 0.25, 0.25], ["C", "4a", 0, 0, 0]], "relaxed_in": "r²SCAN", "before_relaxation": {"source": "a calculated one from the Alexandria database", "space_group": "Fm-3m", "cell": {"a": 10.246}, "sites": [["La", "24e", 0.2459, 0, 0], ["Sn", "8c", 0.25, 0.25, 0.25], ["C", "4a", 0, 0, 0]]}}, "notes_on_the_results": {"notes": ["The values with spin–orbit coupling rest on a further run, with no atom moved and the spins started along c. All the others leave it out. The coupling's change in the states at the Fermi level is only rough, above all near a band's edge, since its tetrahedra aren't corrected for the bands' curvature.", "Spin–orbit coupling's changes are from two runs, with it and without it. The run with it is a repeat from larger moments, since a first one ended in another state. The run without it has the ground state's energy to within 3 meV per atom, and no repeat with it ended clearly lower, though a few starts can't rule out a lower state. The first runs, with the coupling and without it, were on the DFT code, and the repeats on 0.2.0.", "The formation energy is relative to double hcp La, grey Sn and graphite.", "The relaxed crystal is itself among the listed phases, one from Alexandria.", "DFT often gives a metal weak moments that the real one lacks, so this one's may not be real.", "In its magnetic order, a distortion shifts atoms by up to 0.02 Å, which is averaged out in the structure that is given."]}, "run_times": {"relaxation_and_ground_state": ["The learned potential PET-MAD, first guess at the structure, which DFT may not use (9 atoms): 11 s on 4 vCPUs (AMD EPYC).", "r²SCAN single point, 7 runs (9 atoms): from 10 s (6×6×6 k-mesh, light settings) to 2.5 min (6×6×6 k-mesh, spin-polarised, light settings) on 4 vCPUs (AMD EPYC), summing to 5.4 min.", "r²SCAN single point, 5 runs (18 atoms, spin-polarised): from 12 s (108 k-points, light settings) to 37 s (256 k-points) on 16 vCPUs (AMD EPYC), summing to 1.9 min.", "r²SCAN relaxation, 4 runs (spin-polarised): from 12 s (9 atoms, 5×5×5 k-mesh, 4 steps) to 72 s (18 atoms, 256 k-points, 5 steps) on 16 vCPUs (AMD EPYC), summing to 2.2 min.", "r²SCAN single point with band energies (18 atoms, 256 k-points, bands at 68 k-points, spin-polarised): 88 s on 16 vCPUs (AMD EPYC).", "r²SCAN single point with density of states (18 atoms, 32 k-points, 256-point k-mesh for the density of states, spin-polarised): 25 s on 16 vCPUs (AMD EPYC).", "r²SCAN+SOC single point with density of states, 2 runs (18 atoms, 32 k-points, 256-point k-mesh for the density of states): 16 to 42 min each on 16 vCPUs.", "r²SCAN+SOC single point with density of states (18 atoms, 32 k-points, 256-point k-mesh for the density of states): 1.8 h on 4 vCPUs (Intel Xeon).", "r²SCAN single point with density of states, 2 runs (18 atoms, 32 k-points, 256-point k-mesh for the density of states, spin-polarised): 1.7 to 2.2 min each on 4 vCPUs (Intel Xeon).", "Together these used 25 vCPU-hours."]}}